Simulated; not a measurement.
{"formula": "ScOF", "space_group": "P2_1/c", "property": "spin–orbit splittings at the band edges", "method": {"name": "r²SCAN with spin–orbit coupling", "program": "dft", "known_error": "In our tests on 11 semiconductors with no atom heavier than tellurium, r²SCAN's split-off energies were typically 5% under the measured ones (in Carrier and Wei, arXiv:cond-mat/0403409), while its gaps are usually too narrow, and its spin splittings have had only one test against measurement (Sakano et al., arXiv:1205.3005)."}, "notes": ["The bands, and so the gap, were made self-consistent with spin–orbit coupling, with no atom moved.", "The crystal has an inversion, which with time reversal keeps every level twofold, so no band's spins are split.", "Coordinates of k are in the reciprocal axes of the conventional cell.", "The remaining notes are on the crystal's structure and ground state.", "The gap in r²SCAN is typically 20 to 30% too narrow, by our tests."], "caution": "The crystal's structure or ground state is in some doubt; see the notes after the results.", "values": {"r²SCAN_gap_without_the_coupling_eV": 5.04, "r²SCAN_gap_with_the_coupling_eV": 5.04, "valence_top_at": "near k = (0, 0.49, 0)", "conduction_bottom_at": "zone-boundary point k = (0.5, 0, 0)", "valence_spin_splitting_meV": 0, "valence_spin_splitting_coefficient_α_eV_Å": 0, "conduction_spin_splitting_meV": 0, "conduction_spin_splitting_coefficient_α_eV_Å": 0}, "structure": {"cell": {"a": 5.167, "b": 5.146, "c": 5.237, "beta": 99.78}, "sites": [["Sc", "4e", 0.1919, 0.0274, 0.2876], ["O", "4e", 0.0441, 0.7462, 0.5124], ["F", "4e", 0.4424, 0.1725, 0.6597]], "relaxed_in": "r²SCAN", "starting_structure": "a calculated one from the Materials Project"}, "ground_state": {"method": "r²SCAN", "program": "dft", "energy_above_hull_meV_per_atom": 0, "magnetic_order": "none"}, "notes_on_the_results": {"notes": ["Without the coupling, neither edge is a threefold level that lies clear of the other bands, so no split-off energy is given.", "The remaining notes are on the crystal's structure and ground state.", "Learned potentials relaxed some other structures of this formula and put them higher, and DFT didn't calculate them, so one may still be lower."]}, "run_times": {"this_property": ["r²SCAN+SOC single point with band energies (12 atoms, 72 k-points, with a search for the band edges): 73 s on 16 vCPUs (AMD EPYC)."]}}